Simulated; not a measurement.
{"formula": "Pd5Cu2Au", "space_group": "Immm", "property": "Bader charges", "method": {"name": "r²SCAN, with Bader's analysis of the density", "program": "our DFT code", "known_error": "In our tests on over 100 crystals, our DFT code's and VASP's mean charges of an element differed by 0.01 e in the median, and by about 0.3 e at most, in perchlorates, where our DFT code's match a calculation with all the electrons."}, "notes": ["A Bader charge is not an oxidation state: in a salt it's usually smaller, and in an alloy it also counts how the atoms share the space.", "Our own script averages the atoms' charges, and gives any maximum of the density on a bond between two like atoms of a non-metal or metalloid to those atoms.", "Electrons between the atoms, as in an electride, count as an atom's unless the density has a maximum there.", "The values leave out spin–orbit coupling."], "values": {"mean_charges_e": {"Pd": -0.08, "Cu": 0.3, "Au": -0.17}, "mean_basin_volumes_Å3": {"Pd": 15.2, "Cu": 11.3, "Au": 18.1}}, "structure": {"cell": {"a": 2.709, "b": 8.454, "c": 10.183}, "sites": [["Pd", "2a", 0, 0, 0], ["Pd", "8l", 0, 0.2662, 0.367], ["Cu", "4i", 0, 0, 0.2533], ["Au", "2d", 0.5, 0, 0.5]], "relaxed_in": "r²SCAN", "starting_structure": "a calculated one from the Alexandria database"}, "ground_state": {"method": "r²SCAN", "program": "our DFT code", "energy_above_hull_meV_per_atom": 62, "magnetic_order": "none"}, "run_times": {"this_property": ["Our DFT code, r²SCAN single point with Bader charges (8 atoms, 864 k-points): 54 s on 4 vCPUs (Intel Xeon)."]}}